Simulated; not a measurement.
{"formula": "Fe2Rh", "space_group": "P4/mmm", "property": "orbital make-up of the electronic states", "method": {"name": "r²SCAN, with Löwdin's projections of the states", "program": "our DFT code", "known_error": "In our tests on 61 crystals, our DFT code and VASP agreed within 0.05 eV on a centre and 1 point on a share nine times in ten, but another choice of orbitals often changes a share by 10 to 60% of itself, and typically moves a centre by 0.1 eV, or by 0.3 for an early metal's d and 0.7 for a metal's p."}, "notes": ["Our DFT code projects the states on free atoms' orbitals, made orthogonal by Löwdin's method, and our own script averages over energy, so counts and shares are approximate.", "A shell's centre is the mean energy of the middle 80% of its filled states, over all its element's atoms, and its marks are the means around their 10% and 90% points. Its count includes its share of the bonds, so a formally empty shell has one too.", "Energies are from the Fermi level, and states are counted down to −12 eV. A shell may have gaps between its marks, so its centre is a mean and needn't be a level. Weight in a distant band can pull a mark far out, and the centre too.", "Densities of states are of both spins, and are converged to about 5%, except beside narrow peaks and in dips. Those at the Fermi level are averaged over about 0.1 eV, so beside a steep edge they take in its tail.", "The rest of the states lies in shells that aren't named, such as most elements' outer s, or in no orbital, as between the atoms. Most metals' empty p shells aren't projected on, so their neighbours' counts and shares take in part of that weight.", "The remaining notes are on the crystal's structure and ground state.", "r²SCAN puts the magnetic metals Cr, Fe and Co too low in energy beside many of their compounds, so one that has been made can seem unstable, most of all where that element is among its competing phases.", "r²SCAN can give a metal moments that are too large, or that the real one lacks, and can choose the wrong order."], "caution": "The crystal's structure or ground state is in some doubt; see the notes after the results.", "values": {"filled_shells": {"Fe 3d": {"electrons_per_atom": 6.6, "centre_eV": -3.19, "lower_mark_eV": -5.3, "upper_mark_eV": -1.1}, "Rh 4d": {"electrons_per_atom": 8.4, "centre_eV": -3.18, "lower_mark_eV": -5.5, "upper_mark_eV": -1.3}}, "states_at_the_fermi_level_per_eV_per_atom": 0.31, "mean_states_per_eV_per_atom_in_ranges_from_the_fermi_level": {"−1.5 to 0 eV": 0.83, "−0.3 to 0 eV": 0.31, "0 to 0.3 eV": 0.48, "0 to 1.5 eV": 0.92}, "shares_at_the_fermi_level_percent": {"Fe 3d": 70, "Rh 4d": 13, "the rest": 17}, "states_at_the_fermi_level_per_eV_per_atom_of_its_element": {"Fe 3d": 0.33, "Rh 4d": 0.12}}, "structure": {"cell": {"a": 2.946, "c": 8.873}, "sites": [["Fe", "1a", 0, 0, 0], ["Fe", "1d", 0.5, 0.5, 0.5], ["Fe", "2g", 0, 0, 0.3438], ["Rh", "2h", 0.5, 0.5, 0.1702]], "relaxed_in": "r²SCAN", "starting_structure": "a calculated one from the Alexandria database"}, "ground_state": {"method": "r²SCAN", "program": "our DFT code", "energy_above_hull_meV_per_atom": 3, "magnetic_order": "ferromagnetic"}, "notes_on_the_results": {"notes": ["Within 1.5 eV of the Fermi level the density of states, per eV and atom and averaged over about 0.1 eV, is highest (1.59) at −1.20 eV. Within 1.5 eV of the Fermi level it is lowest (0.29) at −0.05 eV.", "The remaining notes are on the crystal's structure and ground state.", "The ground state leaves out spin–orbit coupling, which is strong on Rh, and can change or remove the moments, and with them the order and any gap."]}, "run_times": {"this_property": ["Our DFT code, r²SCAN single point with density of states (6 atoms, 576 k-points, 3,872-point k-mesh for the density of states, spin-polarised): 21 s on 16 vCPUs (AMD EPYC)."]}}